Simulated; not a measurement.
{"formula": "Ba3Zn10In", "space_group": "Immm", "property": "optical response and colour of a metal", "method": {"name": "r²SCAN", "program": "dft", "known_error": "In our tests on 21 metals, its reflectance near 633 nm missed the measured one by 4 percentage points in the median, but by 19 to 28 in copper, TiN and AuAl₂, and in an earlier test by 38 in VN."}, "notes": ["The spectrum is that of independent particles, without local fields or spin–orbit coupling. The free electrons' damping isn't calculated, but taken as 0.1 eV. The transitions between bands are smeared by 0.1 eV, and their lifetimes, which would smooth peaks and dips, are left out.", "A reflectance is a flat surface's at normal incidence, and the colour is that of its mirror reflection in daylight. They and ε are means over polarisations. The film is free-standing and has that mean ε, and the sunlight is AM1.5G. The sphere is far smaller than the wavelength, and a value for a range is a mean over photon energy.", "The lowest plasmon is taken as the first energy at which ε₁ rises through zero with an ε₂ under 2, or under 5 if that zero is sharp. The strongest peak of energy loss can lie far higher. Over 8 eV ε₁ often grazes zero, so the plasmon can be many eV wide, and another zero could have counted. Its energy hasn't been tested against measurement."], "caution": "The crystal's structure or ground state is in some doubt; see the notes after the results.", "structure": {"cell": {"a": 4.698, "b": 9.534, "c": 14.028}, "sites": [["Ba", "2a", 0, 0, 0], ["Ba", "4i", 0, 0, 0.3013], ["Zn", "4h", 0, 0.2067, 0.5], ["Zn", "8l", 0, 0.2752, 0.1415], ["Zn", "8l", 0, 0.3559, 0.3398], ["In", "2d", 0.5, 0, 0.5]], "relaxed_in": "r²SCAN", "starting_structure": "a guess, made by putting other elements into another crystal's structure, and relaxing or resizing it with learned potentials"}, "values": {"unscreened_plasma_energy_of_free_electrons_eV": 3.52, "least_unscreened_plasma_energy_over_polarisations_eV": 3.03, "polarisation_of_plasmon_and_onset": "along c", "lowest_plasmon_eV": 10.44, "interband_onset_eV": null, "reflectance_percent": {"450 nm": 64, "550 nm": 69, "633 nm": 67, "650 nm": 67}, "permittivity_at_633_nm": {"ε1": -12, "ε2": 22}, "interband_ε2": {"0.5 eV": 103, "0.75 eV": 82, "1 eV": 49, "1.25 eV": 34, "1.5 eV": 30, "2 eV": 21, "3 eV": 9.5, "5 eV": 3.6}, "plasmonic_quality_−ε1/ε2_at_633_nm": 0.53, "colour_CIELAB": {"L*": 86, "a*": -2, "b*": 3, "C*": 4}, "sunlight_absorbed_by_an_opaque_piece_percent": 30, "daylight_through_a_10_nm_film_percent": 22, "width_of_hyperbolic_range_eV": 0.0, "absorption_of_a_small_sphere_in_water_um2_per_um3": {"400 to 700 nm": 16, "700 to 1350 nm": 4.0}, "mean_interband_ε2_from_800_to_2500_nm": 55}, "ground_state": {"method": "r²SCAN", "program": "dft", "energy_above_hull_meV_per_atom": 113, "magnetic_order": "none"}, "notes_on_the_results": {"notes": ["The free electrons' plasma energy is 3.52 eV (3.6 along a, 3.0 along b and 3.8 along c). The plasmon is given for light polarised along c, where the crystal conducts best. With the transitions between bands, the lowest plasmon lies at 10.44 eV, where that polarisation's ε₁ rises through zero and ε₂, with the free electrons' part, is 0.77.", "For light polarised along c, the ε₂ of the transitions between bands is already over 1 at 0.3 eV, the lowest energy that is looked at, so no onset is given. A clear window, in which it stays under 1 just above the plasmon, is looked for only where the plasmon lies under 5 eV.", "At 633 nm, depending on the polarisation, it reflects 66% along a, 70% along b and 64% along c, a contrast of 6 points.", "The absorption of a small sphere of it in water has no strong, clear peak between 0.5 and 5 eV, but rises to 145 μm² per μm³ by 5 eV. The sphere's plasmon needs ε₁ near −3.5 and a small ε₂.", "The remaining notes are on the crystal's structure and ground state.", "Started from a learned potential's guess instead, DFT relaxes the crystal into another form, with space group Immm and 23.05 Å³ per atom, which is 20 meV per atom lower, and which the energy above the hull doesn't count."]}, "run_times": {"this_property": ["r²SCAN single point with independent-particle optics (14 atoms, 189 k-points, 187 bands, k·p interpolation between the k-points): 5.1 min on 4 vCPUs (Intel Xeon)."]}}